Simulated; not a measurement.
{"formula": "La4GaGe3", "space_group": "Pmm2", "property": "magnetic moments under pressure", "method": {"name": "r²SCAN, from cells of slightly less and more volume with the shape and atoms relaxed, at 0 K", "program": "dft", "known_error": "In our tests of r²SCAN on three strongly magnetic metals, the net moment's fall with pressure was within 12% of the measured one in two of them, but three times too small in YFe₂, and in 29 crystals whose d ln m/d ln V was 1 or more, another meta-GGA found no magnetic order in half, and typically differed by a factor of two in the rest."}, "notes": ["The remaining notes are on the crystal's structure and ground state.", "r²SCAN can give a metal moments that are too large, or that the real one lacks, and can choose the wrong order."], "structure": {"cell": {"a": 4.163, "b": 4.573, "c": 11.476}, "sites": [["La", "1a", 0, 0, 0], ["La", "1b", 0, 0.5, 0.4996], ["La", "1c", 0.5, 0, 0.2822], ["La", "1d", 0.5, 0.5, 0.7816], ["Ga", "1a", 0, 0, 0.7104], ["Ge", "1b", 0, 0.5, 0.2148], ["Ge", "1c", 0.5, 0, 0.5695], ["Ge", "1d", 0.5, 0.5, 0.0674]], "relaxed_in": "r²SCAN", "starting_structure": "a calculated one from the Alexandria database"}, "values": {"log_moment_slope_with_log_volume": -0.05, "hydrostatic_bulk_modulus_GPa": 63.8}, "ground_state": {"method": "r²SCAN", "program": "dft", "energy_above_hull_meV_per_atom": 40, "magnetic_order": "antiferromagnetic"}, "notes_on_the_results": {"notes": ["With 2% less and more volume (steps of 0.02 in ln V), and the shape and atoms relaxed, in the same magnetic order, the pressure changes by +1.33 and −1.23 GPa, which is a bulk modulus of 63.8 GPa. Each 1% of volume changes a by 0.36%, b by 0.29% and c by 0.35%.", "The integral of the spin density's size, which is 0.27 μB per atom, changes by +0.09% when squeezed and by −0.10% when stretched, so d ln m/d ln V is −0.05."]}, "run_times": {"this_property": ["r²SCAN relaxation in a fixed cell, 6 runs (16 atoms, 216 k-points, spin-polarised): from 40 s (1 step) to 2.3 min (4 steps) on 16 vCPUs (AMD EPYC), summing to 9.6 min."]}}